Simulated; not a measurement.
{"formula": "K3Ta3Si2O13", "space_group": "P-62m", "property": "band gap", "method": {"name": "HSE06, without phonons or spin–orbit coupling, but for the values that name the coupling", "program": "dft"}, "notes": ["The change that spin–orbit coupling makes to the gap is from HSE06 made self-consistent with it.", "The remaining notes are on the crystal's structure and ground state.", "A real form can lie above another if it is made at high pressure or temperature. DFT can also misrank two forms, as r²SCAN puts rutile above anatase, and hcp Co above bcc."], "values": {"band_gap_eV": 4.61, "gap_type": "direct", "valence_top_at": "Γ", "conduction_bottom_at": "Γ", "least_direct_gap_eV": 4.61, "band_gap_with_spin_orbit_eV": 4.58, "least_direct_gap_with_spin_orbit_eV": 4.58}, "measured": ["Measured on K3Ta3Si2O13 (phase not stated): band gap 4.1 eV (powder)."], "structure": {"cell": {"a": 9.103, "c": 7.784}, "sites": [["K", "3f", 0.3953, 0, 0], ["K", "3g", 0.4015, 0, 0.5], ["Ta", "6i", 0.7629, 0, 0.2501], ["Si", "4h", "1/3", "2/3", 0.2109], ["O", "2c", "1/3", "2/3", 0], ["O", "3f", 0.7262, 0, 0], ["O", "3g", 0.7728, 0, 0.5], ["O", "6i", 0.1767, 0, 0.2314], ["O", "12l", 0.1808, 0.6948, 0.2733]], "relaxed_in": "r²SCAN", "starting_structure": "a measured one from the Crystallography Open Database"}, "ground_state": {"method": "r²SCAN", "program": "dft", "energy_above_hull_meV_per_atom": 6, "band_gap_eV": 3.59, "band_gap_with_spin_orbit_eV": 3.55, "magnetic_order": "none"}, "notes_on_the_results": {"notes": ["The remaining notes are on the crystal's structure and ground state.", "The crystal lies 6 meV per atom above another structure of this formula, one built by analogy with a form of K₃U₃Si₂O₁₃, in space group P31c."], "on_the_method": {"known_error": "In our tests on 35 oxides of early transition metals to which it gave over 4 eV, HSE06's gap was always wider than the measured one, mostly an edge of absorption, by 1.0 eV on average."}}, "run_times": {"this_property": ["HSE06 single point with band energies (42 atoms, 12 k-points, bands at 4 k-points): 64 s on 16 vCPUs (AMD EPYC).", "HSE06 single point (42 atoms, 12 k-points): 31 s on 16 vCPUs (AMD EPYC).", "HSE06+SOC single point (42 atoms, 12 k-points): 1.9 min on 32 vCPUs (AMD EPYC).", "Together these used 88 vCPU-minutes."]}}